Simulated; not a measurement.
{"formula": "C10H10F3NO7", "space_group": "P-1", "property": "Bader charges", "method": {"name": "r²SCAN+rVV10, with Bader's analysis of the density", "program": "our DFT code", "known_error": "In our tests on over 100 crystals, our DFT code's and VASP's mean charges of an element differed by 0.01 e in the median, and by about 0.3 e at most, in perchlorates, where our DFT code's match a calculation with all the electrons."}, "notes": ["Sites are numbered by element in the order of the structure's list, and are given only where an element's atoms differ by 0.05 e or more.", "A Bader charge is not an oxidation state: in a salt it's usually smaller, and in an alloy it also counts how the atoms share the space.", "Our own script averages the atoms' charges, and gives any maximum of the density on a bond between two like atoms of a non-metal or metalloid to those atoms.", "The remaining notes are on the crystal's structure and ground state.", "In a crystal of molecules, the gap in r²SCAN+rVV10 was typically 35 to 45% narrower than by G₀W₀ in our tests."], "values": {"mean_charges_e": {"C": 0.98, "H": 0.19, "O": -1.21, "N": -1.28, "F": -0.67}, "charges_of_unlike_sites_e": {"C1": 0.42, "C2": 1.69, "C3": -0.03, "C4": 1.7, "C5": 0.36, "C6": 0.4, "C7": 0.04, "C8": 1.62, "C9": 1.71, "C10": 1.92, "H1": 0.08, "H2": 0.13, "H3": 0.05, "H4": 0.08, "H5": 0.13, "H6": 0.51, "H7": 0.09, "H8": 0.66, "H9": 0.06, "H10": 0.1, "O1": -1.25, "O2": -1.16, "O3": -1.23, "O4": -1.13, "O5": -1.24, "O6": -1.22, "O7": -1.22}, "mean_basin_volumes_Å3": {"C": 5.9, "H": 4.9, "O": 15.7, "N": 12.8, "F": 14.9}}, "structure": {"cell": {"a": 5.011, "b": 7.076, "c": 16.242, "alpha": 99.56, "beta": 96.36, "gamma": 96.09}, "sites": [["C", "2i", 0.0521, 0.2461, 0.1352], ["C", "2i", 0.1167, 0.5572, 0.6174], ["C", "2i", 0.1452, 0.4343, 0.6854], ["C", "2i", 0.1702, 0.551, 0.7735], ["C", "2i", 0.3584, 0.1226, 0.6885], ["C", "2i", 0.3735, 0.3216, 0.57], ["C", "2i", 0.3824, 0.3241, 0.6647], ["C", "2i", 0.405, 0.8073, 0.1707], ["C", "2i", 0.4217, 0.9934, 0.3432], ["C", "2i", 0.4219, 0.7694, 0.0753], ["H", "2i", 0.0364, 0.338, 0.088], ["H", "2i", -0.0437, 0.3348, 0.6756], ["H", "2i", 0.1154, 0.8704, 0.8787], ["H", "2i", 0.246, 0.1917, 0.1389], ["H", "2i", 0.1646, 0.0406, 0.6582], ["H", "2i", 0.1834, 0.1474, 0.803], ["H", "2i", 0.2409, 0.1985, 0.5317], ["H", "2i", 0.2584, 0.2195, 0.3339], ["H", "2i", 0.4318, 0.5905, 0.301], ["H", "2i", 0.4307, 0.6687, 0.4523], ["O", "2i", -0.0129, 0.6917, 0.6142], ["O", "2i", 0.0467, 0.3589, 0.2174], ["O", "2i", 0.1816, 0.7898, 0.1948], ["O", "2i", 0.2571, 0.4956, 0.5561], ["O", "2i", 0.2816, 0.9448, 0.3944], ["O", "2i", 0.3585, 0.5591, 0.8278], ["O", "2i", 0.409, 0.1538, 0.3118], ["N", "2i", 0.3616, 0.1359, 0.7791], ["F", "2i", 0.2883, 0.598, 0.0394], ["F", "2i", 0.3048, 0.9045, 0.0403], ["F", "2i", 0.3227, 0.2235, 0.9424]], "relaxed_in": "r²SCAN+rVV10", "starting_structure": "a measured one from the Crystallography Open Database"}, "ground_state": {"method": "r²SCAN+rVV10", "program": "our DFT code", "energy_above_hull_meV_per_atom": 225, "magnetic_order": "none"}, "notes_on_the_results": {"notes": ["The remaining notes are on the crystal's structure and ground state.", "Its volume ends 10% smaller than in the measured structure from which it began. The calculation leaves out thermal and zero-point expansion."]}, "run_times": {"this_property": ["Our DFT code, r²SCAN+rVV10 single point with Bader charges (62 atoms, 80 k-points): 55 s on 16 vCPUs (Intel Xeon)."]}}